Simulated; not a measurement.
{"formula": "Cs4HfS4", "space_group": "I-42m", "property": "effective masses", "method": {"name": "r²SCAN+rVV10 without spin–orbit coupling or phonons, as the bare bands' conductivity masses, averaged over each edge's carriers at 300 K", "program": "The DFT code and BoltzTraP2 26.3.1", "known_error": "We have no test on bands as narrow as its holes', whose masses depend strongly on the functional, and whose real carriers often hop as small polarons, while in our tests the electrons' masses of 12 semiconductors were 8% off HSE06's."}, "notes": ["A carrier's mass is the harmonic mean over directions.", "The distance to the next band is the least at one k-point, among the states within 0.1 eV of the edge.", "Spin–orbit coupling splits a degenerate valence top, and can make the holes' density-of-states mass lighter.", "Coordinates of k are in the reciprocal axes of the conventional cell.", "The remaining notes are on the crystal's structure and ground state.", "The gap in r²SCAN+rVV10 is typically 20 to 30% too narrow, by our tests."], "structure": {"cell": {"a": 7.013, "c": 13.825}, "sites": [["Cs", "8i", 0.1923, 0.1923, 0.3545], ["Hf", "2a", 0, 0, 0], ["S", "8i", 0.1953, 0.1953, 0.1014]], "relaxed_in": "r²SCAN+rVV10", "starting_structure": "a calculated one from the Alexandria database"}, "values": {"electron_mass_mₑ": 0.92, "electron_masses_by_direction_mₑ": {"in the ab plane": 1.2, "along c": 0.64}, "electron_density_of_states_mass_mₑ": 0.92, "effective_density_of_conduction_states_at_300_K_per_cm3": 2.2e+19, "conduction_bottom_at": "zone-boundary point k = (0, 0, 1)", "distance_to_the_next_conduction_band_eV": 0.4, "hole_mass_mₑ": 3.1, "hole_masses_by_direction_mₑ": {"in the ab plane": 4.4, "along c": 2.0}, "hole_density_of_states_mass_mₑ": 5.4, "effective_density_of_valence_states_at_300_K_per_cm3": 3.2e+20, "valence_top_at": "zone-boundary point k = (0, 0, 1)", "distance_to_the_next_valence_band_eV": 0.0}, "ground_state": {"method": "r²SCAN+rVV10", "program": "dft", "energy_above_hull_meV_per_atom": 48, "magnetic_order": "none"}, "notes_on_the_results": {"notes": ["Two bands meet at the valence top, to within 5 meV.", "The remaining notes are on the crystal's structure and ground state.", "The crystal lies 48 meV per atom above another structure of this formula, one built by analogy with a form of Cs₄HfO₄, in space group P2_1/c."]}, "run_times": {"this_property": ["r²SCAN+rVV10 single point with band energies (9 atoms, 32 k-points, bands at 20 k-points): 16 s on 4 vCPUs (AMD EPYC).", "r²SCAN+rVV10 single point with band energies, 4 runs (9 atoms, 32 k-points): from 7 s (bands at 56 k-points) to 24 s (bands at 320 k-points) on 16 vCPUs (AMD EPYC), summing to 72 s.", "BoltzTraP2, band interpolation and Boltzmann transport (9 atoms, 5 bands, 170 irreducible k-points): 3 s on 4 vCPUs (AMD EPYC).", "Together these used 20 vCPU-minutes."]}}